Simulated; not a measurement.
{"formula": "Sc5ZrIr6", "space_group": "Immm", "property": "Bader charges", "method": {"name": "r²SCAN, with Bader's analysis of the density", "program": "our DFT code", "known_error": "In our tests on over 100 crystals, our DFT code's and VASP's mean charges of an element differed by 0.01 e in the median, and by about 0.3 e at most, in perchlorates, where our DFT code's match a calculation with all the electrons."}, "notes": ["A Bader charge is not an oxidation state: in a salt it's usually smaller, and in an alloy it also counts how the atoms share the space.", "Our own script averages the atoms' charges, and gives any maximum of the density on a bond between two like atoms of a non-metal or metalloid to those atoms.", "Electrons between the atoms, as in an electride, count as an atom's unless the density has a maximum there.", "The values leave out spin–orbit coupling."], "values": {"mean_charges_e": {"Sc": 1.64, "Zr": 1.78, "Ir": -1.66}, "mean_basin_volumes_Å3": {"Sc": 9.5, "Zr": 12.0, "Ir": 23.8}}, "structure": {"cell": {"a": 4.61, "b": 6.345, "c": 13.83}, "sites": [["Sc", "2a", 0, 0, 0], ["Sc", "4i", 0, 0, 0.3311], ["Sc", "4j", 0.5, 0, 0.1668], ["Zr", "2d", 0.5, 0, 0.5], ["Ir", "4h", 0, 0.2485, 0.5], ["Ir", "8l", 0, 0.2508, 0.1657]], "relaxed_in": "r²SCAN", "starting_structure": "a calculated one from the Alexandria database"}, "ground_state": {"method": "r²SCAN", "program": "our DFT code", "energy_above_hull_meV_per_atom": 16, "magnetic_order": "none"}, "notes_on_the_results": {"notes": ["The remaining notes are on the crystal's structure and ground state.", "Another structure of this formula, one from Alexandria in space group Immm too, with much the same sites, lies 7 meV per atom below the crystal."]}, "run_times": {"this_property": ["Our DFT code, r²SCAN single point with Bader charges (12 atoms, 480 k-points): 14 s on 16 vCPUs (AMD EPYC)."]}}